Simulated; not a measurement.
{"formula": "TiSn2V3(PO4)6", "space_group": "P1", "property": "orbital make-up of the electronic states", "method": {"name": "r²SCAN+U (U = 1.4 eV on Ti and 1 eV on V), with Löwdin's projections of the states", "program": "our DFT code", "known_error": "In our tests on eleven compounds of Cr to Ni, VASP's U, which acts on other orbitals than our DFT code's, gave the d states 1 to 9 points more of the valence edge, in one made the lowest empty state another band's, and moved the d states' centre up by up to 0.4 eV and the anion's p down by up to 0.6 in the five where those were compared, while another choice of orbitals often changes a share by 10 to 60% of itself."}, "notes": ["Our DFT code projects the states on free atoms' orbitals, made orthogonal by Löwdin's method, and our own script averages over energy, so counts and shares are approximate.", "A shell's centre is the mean energy of the middle 80% of its filled states, over all its element's atoms, and its marks are the means around their 10% and 90% points. Its count includes its share of the bonds, so a formally empty shell has one too.", "What a shell has below the lowest energy that is counted, as in the 2s bands of N, O and F, is left out, so its count can be short.", "Energies are from the valence-band top, and states are counted down to −12 eV, or −17 for Sn 5s. A shell may have gaps between its marks, so its centre is a mean and needn't be a level. Weight in a distant band can pull a mark far out, and the centre too.", "The U lowers the filled states of the shell that it acts on and raises the empty ones, so these figures depend on its size.", "The shares of the highest filled and the lowest empty state are means over any states that are degenerate with them. Those within 0.3 eV can differ, since a flatter band nearby can outweigh that state.", "The rest of the states lies in shells that aren't named, such as most elements' outer s, or in no orbital, as between the atoms. Most metals' empty p shells aren't projected on, so their neighbours' counts and shares take in part of that weight.", "These states are calculated without spin–orbit coupling, which would split Sn 5p.", "The remaining notes are on the crystal's structure and ground state.", "In our tests on oxides, the gap in r²SCAN with a U missed measured ones by 0.5 eV on average, and was about as often too wide as too narrow.", "r²SCAN+U can choose the wrong magnetic order, or give one to a crystal that really has none.", "With a U, an order of the d orbitals can distort a crystal far more than it really does."], "caution": "The crystal's structure or ground state is in some doubt; see the notes after the results.", "structure": {"cell": {"a": 8.348, "b": 8.365, "c": 9.163, "alpha": 62.86, "beta": 63.15, "gamma": 60.1}, "sites": [["Ti", "1a", 0, 0, 0], ["Sn", "1a", 0.3193, 0.3306, 0.0191], ["Sn", "1a", 0.8261, 0.8325, 0.5094], ["V", "1a", 0.1976, 0.1996, 0.4108], ["V", "1a", 0.5018, 0.5005, 0.4988], ["V", "1a", 0.7006, 0.7039, 0.903], ["P", "1a", 0.1046, 0.8174, 0.6929], ["P", "1a", 0.321, 0.6034, 0.1952], ["P", "1a", 0.3877, 0.11, 0.6897], ["P", "1a", 0.6026, 0.8877, 0.1908], ["P", "1a", 0.8166, 0.3907, 0.6905], ["P", "1a", 0.8809, 0.3215, 0.1951], ["O", "1a", 0.0009, 0.3804, 0.5429], ["O", "1a", 0.0646, 0.2794, 0.2341], ["O", "1a", 0.0765, 0.836, 0.8625], ["O", "1a", 0.0804, 0.0076, 0.549], ["O", "1a", 0.1494, 0.7872, 0.1527], ["O", "1a", 0.2224, 0.0769, 0.8509], ["O", "1a", 0.2777, 0.4265, 0.2284], ["O", "1a", 0.2998, 0.6618, 0.6446], ["O", "1a", 0.3419, 0.5899, 0.3592], ["O", "1a", 0.3775, 0.099, 0.5319], ["O", "1a", 0.3922, 0.3039, 0.6554], ["O", "1a", 0.4208, 0.0697, 0.2252], ["O", "1a", 0.5009, 0.5951, 0.0443], ["O", "1a", 0.5816, 0.9442, 0.7173], ["O", "1a", 0.5967, 0.7119, 0.3468], ["O", "1a", 0.6013, 0.8777, 0.0288], ["O", "1a", 0.6578, 0.4063, 0.6356], ["O", "1a", 0.7077, 0.3332, 0.355], ["O", "1a", 0.7495, 0.5839, 0.7246], ["O", "1a", 0.7827, 0.9233, 0.1512], ["O", "1a", 0.8375, 0.222, 0.8533], ["O", "1a", 0.8684, 0.5027, 0.0422], ["O", "1a", 0.9219, 0.1523, 0.1427], ["O", "1a", 0.9408, 0.758, 0.7182]], "relaxed_in": "r²SCAN+U (U = 1.4 eV on Ti and 1 eV on V)", "starting_structure": "a calculated one from the Materials Project"}, "values": {"filled_shells": {"Ti 3d": {"electrons_per_atom": 1.9, "centre_eV": -5.43, "lower_mark_eV": -8.7, "upper_mark_eV": -2.6}, "Sn 5s": {"electrons_per_atom": 1.8, "centre_eV": -4.28, "lower_mark_eV": -9.0, "upper_mark_eV": -1.5}, "Sn 5p": {"electrons_per_atom": 0.9, "centre_eV": -4.15, "lower_mark_eV": -8.1, "upper_mark_eV": -1.6}, "V 3d": {"electrons_per_atom": 3.0, "centre_eV": -2.91, "lower_mark_eV": -7.7, "upper_mark_eV": 0.0}, "P 3p": {"electrons_per_atom": 1.0, "centre_eV": -6.68, "lower_mark_eV": -7.9, "upper_mark_eV": -3.8}, "O 2p": {"electrons_per_atom": 5.0, "centre_eV": -4.46, "lower_mark_eV": -8.0, "upper_mark_eV": -2.0}}, "shares_within_0.3_eV_of_the_valence_band_top_percent": {"V 3d": 74, "O 2p": 20, "P 3p": 1, "Sn 5p": 1, "the rest": 3}, "shares_within_0.3_eV_of_the_conduction_band_bottom_percent": {"V 3d": 74, "O 2p": 21, "P 3p": 1, "the rest": 2}, "shares_of_the_highest_filled_state_percent": {"V 3d": 72, "O 2p": 23, "P 3p": 1, "Sn 5p": 1, "the rest": 3}, "shares_of_the_lowest_empty_state_percent": {"V 3d": 74, "O 2p": 21, "P 3p": 2, "Ti 3d": 1, "the rest": 2}, "other_spins_edge_below_the_valence_band_top_eV": 1.39, "other_spins_edge_above_the_conduction_band_bottom_eV": 0.99, "top_and_bottom_have_opposite_spins": false}, "ground_state": {"method": "r²SCAN+U", "program": "our DFT code", "energy_above_hull_meV_per_atom": 30, "magnetic_order": "ferromagnetic"}, "notes_on_the_results": {"notes": ["The remaining notes are on the crystal's structure and ground state.", "The crystal's relaxation began in space group R3 with 36 atoms in the primitive cell, and didn't keep that symmetry.", "The electrons with a U may settle in several states, and this is the lowest that a search found in this cell."]}, "run_times": {"this_property": ["Our DFT code, r²SCAN+U single point with density of states (36 atoms, 100 k-points, 448-point k-mesh for the density of states, spin-polarised): 15 min on 16 vCPUs (AMD EPYC)."]}}